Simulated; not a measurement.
{"formula": "CsHoZnTe3", "space_group": "Cmcm", "property": "point defect", "of": {"defect": "N on Te's site", "site": ["Te", "8f", 0, 0.3775, 0.5562]}, "method": {"name": "HSE06 supercell at one k-point, with the atoms held where r²SCAN+rVV10 left them after a search in PBEsol, and corrected for its size", "program": "VASP 6.6.1, with our DFT code for the band gap and the permittivities, and pydefect 0.10.1 for the correction"}, "notes": ["Charges from +1 to −1 were calculated, in a supercell of 48 atoms whose images lie 10.6 Å apart. There, at one mean-value k-point, away from Γ, VASP relaxed eleven defect structures with PBEsol, and then, with r²SCAN+rVV10, the best at each charge that the defect held. A relaxation stops, often at its first step in the second functional, once it is predicted to gain under 4 meV more in the first or 8 meV in the second, and that gain is counted. One that runs out of steps may have up to 50 meV left. The size correction (after Kumagai and Oba) uses a static permittivity of 7.1 to 13.7 by axis. Of two sites it is on the one that is lowest at a charge of −1, by 0.07 eV in PBEsol. Its other charges were started only there, and on another site its levels may differ.", "The remaining notes are on the crystal's structure and ground state.", "Ho is calculated as trivalent, with its 4f electrons held in the core, so their moment and levels are left out. Its PAW file is pslibrary's, regenerated with an added f projector that was set by agreement with VASP.", "The gap in r²SCAN+rVV10 is typically 20 to 30% too narrow, by our tests.", "With spin–orbit coupling a gap in r²SCAN+rVV10 is usually too narrow, so it needn't be nearer the real one than the gap without.", "The ground state's values with spin–orbit coupling are our DFT code's without it, plus the changes that VASP finds in r²SCAN, since our DFT code can't add it with our PAW files that hold 4f electrons in the core."], "caution": "Some of these results are doubtful; see the notes after them.", "values": {"host_band_gap_eV": 2.07, "stable_charges": [1, -1], "transition_levels": [{"charges": "+1/-1", "above_valence_band_eV": 0.27, "below_conduction_band_eV": 1.8}]}, "structure": {"cell": {"a": 4.364, "b": 16.744, "c": 11.568}, "sites": [["Cs", "4c", 0, 0.2554, 0.25], ["Ho", "4a", 0, 0, 0], ["Zn", "4c", 0, 0.5402, 0.25], ["Te", "4c", 0, 0.9419, 0.25], ["Te", "8f", 0, 0.3775, 0.5562]], "relaxed_in": "r²SCAN+rVV10", "starting_structure": "a measured one from the Crystallography Open Database"}, "ground_state": {"method": "r²SCAN+rVV10", "program": "our DFT code", "energy_above_hull_meV_per_atom": 0, "magnetic_order_without_4f_moments": "none"}, "notes_on_the_results": {"notes": ["VASP then ran HSE06 on four of the defect's structures and on the perfect cell, with the atoms held. Those are the states that were stable in r²SCAN or might become so, and the hybrid hasn't tested any other charge. The valence-band top is the perfect cell's highest level, moved by r²SCAN's step from its k-point to the true top, and the gap of 2.1 eV is HSE06's by our DFT code. These values leave out spin–orbit coupling, which narrows the ground state's gap by 0.23 eV. The 4f electrons of Ho are held in the core, so any band edge, level or trapping that they would bring is left out.", "As the Fermi level rises through the gap, the defect's charge goes from +1 to −1. (+1/−1) lies 0.27 eV above the valence-band top and 1.80 eV below the conduction-band bottom. It takes more than one electron at once (negative U), and there the charge 0 lies 0.23 eV higher by a hydrogen-like estimate.", "Counting from the valence-band top, the study from r²SCAN+rVV10's energies, in the same gap, has (+1/−1) at 0.13 eV.", "At a charge of −1, it has 1 Zn at 1.95 Å and 2 Ho at 2.12 Å, where Te had 1 Zn at 2.63 Å and 2 Ho at 3.06 Å, and lies 1.0 Å off the site. At a charge of +1, it has 1 Zn at 2.08 Å, 1 Te at 2.17 Å and 2 Ho at 2.28 Å, where Te had 1 Zn at 2.63 Å and 2 Ho at 3.06 Å, and lies 2.0 Å off the site, and one Zn atom has moved 0.7 Å off its site.", "At a charge of +1 it has moved so far that it is really an interstitial beside a vacancy. Only the nearest neighbours are listed, so longer bonds may be left out.", "The remaining notes are on the crystal's structure and ground state.", "The ground state's band edges weren't searched for again with spin–orbit coupling, so its gap with that may be too wide."], "on_the_method": {"known_error": "Only two deep acceptors' levels were checked, which were 0.06 and 0.13 eV deeper than measured."}}, "run_times": {"this_property": ["Our DFT code, r²SCAN single point, 2 runs (12 atoms): 16 s (24 k-points) and 21 s (120 k-points) on 4 vCPUs (AMD EPYC).", "Our DFT code, r²SCAN single point with band energies (12 atoms, 24 k-points, bands at 49 k-points): 11 s on 16 vCPUs (Intel Xeon).", "Our DFT code, r²SCAN single point with band energies (12 atoms, 24 k-points, bands at 8 k-points): 17 s on 4 vCPUs (AMD EPYC).", "Our DFT code, HSE06 single point with band energies (12 atoms, 24 k-points, bands at 1 k-point): 3.4 min on 16 vCPUs (AMD EPYC).", "Our DFT code, r²SCAN single point with band energies (12 atoms, 81 k-points, bands at 4 k-points): 23 s on 4 vCPUs (AMD EPYC).", "Our DFT code, r²SCAN DFPT Γ-point phonons, permittivity and Born charges with their ground state (12 atoms, 48 k-points, 768-point k-mesh for the field's response in a reduced basis): 18 min on 16 vCPUs (AMD EPYC).", "pydefect, finite-size charge corrections, 15 runs: 2 to 3 s each on 4 vCPUs, summing to 35 s.", "Its runs, timed or not, include those on the perfect crystal, and the semilocal search for the defect's structures."]}}